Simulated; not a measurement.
{"formula": "Ag2USe3", "space_group": "P2_1/m", "property": "magnetic ordering temperature, exchange couplings and magnons", "method": {"name": "r²SCAN+rVV10 fit to collinear orders' energies, with a classical Monte Carlo", "program": "The DFT code and UppASD 6.0.2", "known_error": "Our tests had too few crystals with such spins to give its error."}, "notes": ["The couplings are from the energies of collinear orders, with the relaxed crystal held. 16 runs were made, in cells of up to 24 atoms. The k-meshes have 36 to 72 points.", "The Curie–Weiss temperature is much rougher than an ordering temperature, and can have the wrong sign where couplings compete.", "With the same couplings, quantum spins S would have mean-field and Curie–Weiss temperatures (S + 1)/S times as large as these classical ones.", "The remaining notes are on the crystal's structure and ground state.", "A partly filled 5f shell has several states in r²SCAN, and a calculation can end in one that is up to 0.1 eV per atom above the lowest, with another gap and another ranking of the magnetic orders.", "The ground state's moments on uranium are the spins alone, without the orbital moments that spin–orbit coupling brings. The real moments on uranium, and their order, may be quite different, or they may vanish.", "r²SCAN puts the filled 5f levels of uranium too high and the empty ones too low, so the real gap may be much wider than r²SCAN's.", "With spin–orbit coupling a gap in r²SCAN+rVV10 is usually too narrow, so it needn't be nearer the real one than the gap without.", "r²SCAN+rVV10 can choose the wrong magnetic order, or give one to a crystal that really has none."], "caution": "Some of these results are doubtful; see the notes after them.", "structure": {"cell": {"a": 6.9, "b": 4.178, "c": 11.502, "beta": 119.15}, "sites": [["Ag", "2e", 0.0691, 0.25, 0.4378], ["Ag", "2e", 0.4894, 0.25, 0.1602], ["U", "2e", 0.935, 0.25, 0.814], ["Se", "2e", 0.2082, 0.25, 0.6985], ["Se", "2e", 0.3457, 0.25, 0.3421], ["Se", "2e", 0.7727, 0.25, 0.006]], "relaxed_in": "r²SCAN+rVV10", "starting_structure": "a calculated one from the Alexandria database"}, "values": {"neel_temperature_K": null}, "ground_state": {"method": "r²SCAN+rVV10", "program": "dft", "energy_above_hull_meV_per_atom": 33, "magnetic_order": "antiferromagnetic"}, "notes_on_the_results": {"notes": ["Those differ slightly, which adds to the error of any difference between the runs, and can by itself fail a check.", "The fit is too poor for any of the figures below to be given as a value. Such a misfit comes from couplings of more than two spins, from orbitals that are filled differently in different orders, or from longer couplings than could be fitted.", "They are fitted to E = −Σ J e·e over pairs of unit vectors, so a positive J favours parallel spins. There are 7 couplings, out to 8.1 Å, which take in those of longer bonds. Of the couplings, 6 are too small to tell from none, and taken as none. The fit has no separate term for one bond within that reach, at 7.39 Å, so its coupling is either missing or taken in by others. The model lacks a coupling between spins two steps apart along a row of neighbours, at 8.4 Å, which no order in a merely doubled cell can show. The fit misses the energies by 34 meV per spin, where those energies span 100 meV per spin. The spins are U 2.0 μB, by the orders' net moments. Spin–orbit coupling is left out, and the functional describes the f moments of U badly, so what follows may be far from the truth.", "The chief couplings in meV, each with the first atom's number of such neighbours and how their spins lie: U–U −21.7 (2 at 7.98 Å, opposed).", "All of one atom's couplings add up to: U +43.5 meV. In such a sum each counts as positive where it favours this order. In the model, parallel spins lie 43 meV per spin above this order, with the structure held.", "In the model this order is stable against every small turn, so no spiral, canting or other order lies lower.", "In a classical Monte Carlo (UppASD) it orders at 4.4 K, against 168 K in mean field. Its couplings of over a twentieth of the strongest join the spins only into chains. The Monte Carlo's figure then rests on what little holds the order together, and on the shape of the sample that was simulated, so it isn't given as a value. Whether and where the real crystal orders would also depend on quantum fluctuations and on the anisotropy, which is left out. The Curie–Weiss temperature is −168 K for these classical spins.", "Magnons, by UppASD's linear spin-wave theory without anisotropy: their band is 43 meV wide, and long waves travel at 14 km/s in the fastest direction. The long waves' speed in the slowest direction couldn't be settled.", "The remaining notes are on the crystal's structure and ground state.", "The crystal's relaxation moved far from the starting structure."]}, "run_times": {"this_property": ["r²SCAN+rVV10 single point, 11 runs (spin-polarised): from 14 s to 3.5 min (both of those: 24 atoms, 36 k-points) on 16 vCPUs, summing to 13 min.", "r²SCAN+rVV10 single point, 5 runs (spin-polarised): from 3.1 min (24 atoms, 36 k-points) to 12 min (24 atoms, 40 k-points) on 16 vCPUs, summing to 34 min.", "UppASD, classical Heisenberg Monte Carlo temperature scan with the model's ground state and spin waves (4 spins and 4 couplings per cell, supercells of some thousands of spins): 25 s on 16 vCPUs (AMD EPYC).", "Together these used 13 vCPU-hours."]}}